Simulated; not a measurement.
{"formula": "Sr2CuAl", "space_group": "Amm2", "property": "relaxed structure and formation energy", "method": {"name": "r²SCAN", "program": "dft", "known_error": "On alloys and other crystals with few anions or none in our tests, it missed measured formation enthalpies by 0.05 eV per atom and volumes by 1.5% on average. Its competing phases and elements may have used any of our builds. Put on one zero, their energies agreed within 0.13 meV per atom in nine of ten, but about one magnetic run in fifty ended in another state."}, "notes": ["A learned potential took the relaxation's first steps, and DFT finished it. No distortion of lower symmetry was looked for, except any that an order of spins or orbitals brings, so the crystal may be unstable against one.", "In our tests the cohesive energies of 22 transition metals missed by 0.4 eV per atom on average, and a compound carries its elements' errors in proportion.", "The states at the Fermi level are averaged over about 0.1 eV.", "A label such as Sr1 counts that element's sites, in the structure's order."], "structure": {"cell": {"a": 4.483, "b": 5.046, "c": 10.965}, "sites": [["Sr", "2a", 0, 0, 0], ["Sr", "2b", 0.5, 0, 0.2929], ["Cu", "2a", 0, 0, 0.6919], ["Al", "2b", 0.5, 0, 0.6051]], "relaxed_in": "r²SCAN", "before_relaxation": {"source": "a calculated one from the Alexandria database", "space_group": "Amm2", "cell": {"a": 4.481, "b": 4.947, "c": 11.261}, "sites": [["Sr", "2a", 0, 0, 0], ["Sr", "2b", 0.5, 0, 0.2906], ["Cu", "2a", 0, 0, 0.6923], ["Al", "2b", 0.5, 0, 0.5983]]}}, "values": {"formation_energy_eV_per_atom": null, "cohesive_energy_eV_per_atom": 2.88, "band_gap_eV": 0.0, "states_at_fermi_level_per_eV_per_atom": 0.47, "unenhanced_sommerfeld_coefficient_mJ_per_K2_per_mol_of_atoms": 1.1, "density_g_per_cm3": 3.56, "volume_Å3_per_atom": 31.0, "magnetic_order": "antiferromagnetic", "kind_of_order_is_decided_in_this_method": true, "net_moment_μB_per_formula_unit": 0.0, "dimensions_of_bonding": 3, "is_polar": true, "nearest_neighbours_Å": {"Cu–Al": 2.44, "Sr–Al": 3.26, "Sr–Cu": 3.28}, "neighbours": {"Sr1": "3 Cu (2 at 3.28 and 1 at 3.38 Å), 4 Al at 3.57 Å and 6 Sr (2 at 3.92 and 4 at 4.07 Å)", "Sr2": "3 Al (2 at 3.26 and 1 at 3.42 Å), 4 Cu at 3.55 Å and 6 Sr (2 at 3.92 and 4 at 4.07 Å)", "Cu": "2 Al at 2.44 Å (134° apart) and 7 Sr (2 at 3.28, 1 at 3.38 and 4 at 3.55 Å)", "Al": "2 Cu at 2.44 Å (134° apart) and 7 Sr (2 at 3.26, 1 at 3.42 and 4 at 3.57 Å)"}, "energy_above_hull_meV_per_atom": null}, "notes_on_the_results": {"notes": ["The energy above the hull has no value, since the competing phases weren't searched for spins that no one atom holds, which could lower them too. Nor were the elements, so the formation energy, which such spins could change by much of its size, has no value either. Another structure of this formula, one from Alexandria in space group R3m, lies 30 meV per atom below the crystal's state without spin.", "The spin density's absolute value adds up to 0.73 μB per formula unit, and the moments within atomic spheres, without their signs, to 0.08. Before it's relaxed, this state lies 2.4 meV per atom below the one without spin, and 2.5 on a finer k-mesh. DFT often gives a metal weak moments that the real one lacks, so this one's may not be real."]}, "run_times": {"relaxation_and_ground_state": ["The learned potential PET-MAD, first guess at the structure, which DFT may not use (4 atoms): 12 s on 4 vCPUs (AMD EPYC).", "r²SCAN single point, 8 runs: from 11 s (4 atoms, 80 k-points, spin-polarised) to 1.8 min (8 atoms, 128 k-points, spin-polarised, light settings) on 4 vCPUs (Intel Xeon), summing to 4.2 min.", "r²SCAN single point (8 atoms, 128 k-points, spin-polarised, light settings): 22 s on 16 vCPUs (Intel Xeon).", "r²SCAN relaxation, 3 runs (4 atoms, 7 steps): from 14 s (336 k-points, spin-polarised) to 36 s (1,760 k-points) on 16 vCPUs, summing to 65 s.", "r²SCAN single point (8 atoms, 880 k-points, spin-polarised): 15 min on 4 vCPUs (Intel Xeon).", "r²SCAN single point (8 atoms, 880 k-points, spin-polarised): 8.6 min on 16 vCPUs (Intel Xeon).", "r²SCAN single point, 18 runs: from 18 s (4 atoms, 192 k-points, spin-polarised, light settings) to 5.2 min (8 atoms, 880 k-points, spin-polarised) on 4 vCPUs (Intel Xeon), summing to 16 min.", "r²SCAN single point (8 atoms, 2,080 k-points, spin-polarised): 5.2 min on 16 vCPUs (Intel Xeon).", "r²SCAN relaxation (8 atoms, 880 k-points, spin-polarised, 4 steps): 5.6 min on 16 vCPUs (Intel Xeon).", "r²SCAN single point with band energies (8 atoms, 880 k-points, bands at 272 k-points, spin-polarised): 7.0 min on 4 vCPUs (Intel Xeon).", "Together these used 8.3 vCPU-hours."]}}